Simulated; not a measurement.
{"formula": "BaWO4", "space_group": "P2_1/c", "property": "point defect", "of": {"defect": "C on O's site", "site": ["O", "4e", 0.2235, 0.7264, 0.5465]}, "method": {"name": "HSE06 supercell at one k-point, with the atoms held where r²SCAN left them after a search in PBEsol, and corrected for its size", "program": "VASP 6.6.1, with our DFT code for the band gap and the permittivities, and pydefect 0.10.1 for the correction", "known_error": "Only two deep acceptors' levels were checked, which were 0.06 and 0.13 eV deeper than measured."}, "notes": ["In such a compound of W, HSE06's gap may be too wide as well as too narrow, and the levels' depths err with it.", "The remaining notes are on the crystal's structure and ground state.", "A real form can lie above another if it is made at high pressure or temperature. DFT can also misrank two forms, as r²SCAN puts rutile above anatase, and hcp Co above bcc.", "In a wide-gap oxide of Ti, V, Nb, Ta, Mo or W, the gap in r²SCAN is typically 0 to 15% below the measured edge of absorption, by our tests."], "caution": "Some of these results are doubtful; see the notes after them.", "values": {"host_band_gap_eV": 5.13, "stable_charges": [4, 2, 1, 0, -2], "further_charges_may_be_stable": true, "transition_levels": [{"charges": "+4/+2", "above_valence_band_eV": 2.69, "below_conduction_band_eV": 2.44}, {"charges": "+2/+1", "above_valence_band_eV": 2.73, "below_conduction_band_eV": 2.4}, {"charges": "+1/0", "above_valence_band_eV": 3.24, "below_conduction_band_eV": 1.89}, {"charges": "0/-2", "above_valence_band_eV": 3.59, "below_conduction_band_eV": 1.54}]}, "structure": {"cell": {"a": 7.513, "b": 7.168, "c": 14.758, "beta": 116.23}, "sites": [["Ba", "4e", -0.0002, 0.1539, 0.1574], ["Ba", "4e", 0.4969, 0.5633, 0.8536], ["W", "4e", 0.0112, 0.1563, 0.4186], ["W", "4e", 0.4269, 0.5546, 0.5838], ["O", "4e", 0.1237, 0.0736, 0.5746], ["O", "4e", 0.1437, 0.7515, 0.7056], ["O", "4e", 0.1606, 0.1358, 0.974], ["O", "4e", 0.1779, 0.0232, 0.3875], ["O", "4e", 0.2235, 0.7264, 0.5465], ["O", "4e", 0.3797, 0.0856, 0.1718], ["O", "4e", 0.374, 0.1885, 0.83], ["O", "4e", 0.4223, 0.635, 0.4464]], "relaxed_in": "r²SCAN", "starting_structure": "a calculated one from the Materials Project"}, "ground_state": {"method": "r²SCAN", "program": "our DFT code", "energy_above_hull_meV_per_atom": 35, "magnetic_order": "none"}, "notes_on_the_results": {"notes": ["Charges from +4 to −2 were calculated, in a supercell of 96 atoms whose images lie 10.4 Å apart. There, at one mean-value k-point, away from Γ, VASP relaxed 24 defect structures with PBEsol, and then, with r²SCAN, the best at each charge that the defect held. A relaxation stops, often at its first step in the second functional, once it is predicted to gain under 4 meV more in the first or 8 meV in the second, and that gain is counted. One that runs out of steps may have up to 50 meV left. The size correction (after Kumagai and Oba) uses a static permittivity of 13.5 to 18.4 by axis. Of three sites it is on the one that is lowest at a charge of −2, by 0.01 and 0.21 eV in PBEsol. Its other charges were started only there, and on another site its levels may differ. Of the eight sites that O has, only three were calculated.", "VASP then ran HSE06 on seven of the defect's structures and on the perfect cell, with the atoms held. Those are the states that were stable in r²SCAN or might become so, and the hybrid hasn't tested any other charge. The valence-band top is the perfect cell's highest level, moved by r²SCAN's step from its k-point to the true top, and the gap of 5.1 eV is HSE06's by our DFT code. These values leave out spin–orbit coupling, which narrows the ground state's gap by 0.06 eV.", "As the Fermi level rises through the gap, the defect's charge goes from +4 to +2, then +1, then 0, then −2. (+4/+2) lies 2.69 eV above the valence-band top and 2.44 eV below the conduction-band bottom. It takes more than one electron at once (negative U), and there the charge +3 lies 0.12 eV higher. (+2/+1) lies 2.73 eV above the valence-band top and 2.40 eV below the conduction-band bottom. (+1/0) lies 3.24 eV above the valence-band top and 1.89 eV below the conduction-band bottom. (0/−2) lies 3.59 eV above the valence-band top and 1.54 eV below the conduction-band bottom. It takes more than one electron at once (negative U), and there the charge −1 lies 0.18 eV higher.", "Counting from the valence-band top, the study from r²SCAN's energies, in the same gap, has (+4/+2) at 2.50 eV; (+2/+1) at 2.58 eV; (+1/0) at 3.20 eV; (0/−2) at 3.53 eV.", "At a charge of −2, it has 2 W at 1.85 to 2.00 Å, where O had 2 W at 1.85 to 2.21 Å, and lies 0.3 Å off the site. At a charge of 0, it has 1 O at 1.48 Å and 2 W at 2.01 Å, where O had 2 W at 1.85 to 2.21 Å, and lies 0.6 Å off the site. At a charge of +1, with one unpaired electron and 63% of the atoms' spin on one C and one O, it has 1 O at 1.38 Å and 1 W at 2.05 Å, where O had 2 W at 1.85 to 2.21 Å (of which 1 W is now 2.13 Å away), and lies 0.7 Å off the site, and one O atom has moved 0.7 Å towards the defect's site. At a charge of +2, it has 1 O at 1.27 Å and 1 W at 2.08 Å, where O had 2 W at 1.85 to 2.21 Å (of which 1 W is now 2.27 Å away), and lies 0.8 Å off the site. At a charge of +4, it has 2 O at 1.24 to 1.29 Å and 1 W at 2.08 Å, where O had 2 W at 1.85 to 2.21 Å (of which 1 W is now 3.05 Å away), and lies 1.5 Å off the site, and one O atom has moved 3.1 Å towards the defect's site.", "At a charge of +3, HSE06 leaves a force of 1.0 eV/Å, net of any in the perfect cell, on an atom of a localised state that misses being stable by 0.12 eV, so that state might gain up to some tenths of an eV by relaxing.", "No charge more positive than +4 was calculated, though it may reach one, so a level may be missing. Only the nearest neighbours are listed, so longer bonds may be left out.", "The remaining notes are on the crystal's structure and ground state.", "The crystal lies 35 meV per atom above another structure of this formula, one from the Materials Project in space group I4_1/a."]}, "run_times": {"this_property": ["Our DFT code, r²SCAN single point (48 atoms, 18 k-points): 12 s on 16 vCPUs (AMD EPYC).", "Our DFT code, HSE06 single point with band energies (48 atoms, 8 k-points, bands at 1 k-point): 2.3 min on 32 vCPUs (AMD EPYC).", "Our DFT code, r²SCAN single point with band energies (48 atoms, 32 k-points, bands at 4 k-points): 16 s on 16 vCPUs (AMD EPYC).", "Our DFT code, r²SCAN DFPT Γ-point phonons, permittivity and Born charges with their ground state (48 atoms, 18 k-points, further k-points of its own for the field's response): 4.6 min on 16 vCPUs (AMD EPYC).", "pydefect, finite-size charge corrections, 33 runs: 2 to 4 s each on 4 vCPUs, summing to 87 s.", "Its runs, timed or not, include those on the perfect crystal, and the semilocal search for the defect's structures."]}}